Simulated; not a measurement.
{"formula": "MgAgSb", "space_group": "P4/nmm", "property": "Seebeck coefficient against doping and temperature", "of": {"carriers": "holes"}, "method": {"name": "Boltzmann equation at a constant relaxation time, on r²SCAN's bands with spin–orbit coupling", "program": "The DFT code and BoltzTraP2 26.3.1", "known_error": "In our tests on six undoped semimetals at 300 K, it had the wrong sign in four, and missed the measured coefficients by 9 to 177 μV/K. In later tests with the DFT code on ScAs and WSi₂, whose bands overlap by over 1 eV, it had the right signs, and missed their small coefficients by up to 7 μV/K. Our only test on a doped crystal whose bands overlap by over 0.1 eV in r²SCAN was Cu₃SbSe₄, which is really a semiconductor, and there it missed measured coefficients by up to 340 μV/K."}, "notes": ["BoltzTraP2 interpolated the bands from 721 k-points that symmetry leaves distinct, and misses further points near the edges by about 3 meV.", "Each mass is that of one parabolic band with as many holes and the same conductivity or Seebeck coefficient. Those are of the holes alone, and count the undoped crystal's own among them.", "The values without an axis are for grains of all orientations side by side.", "While one sign of carrier conducts, the coefficient depends on how the relaxation time changes with energy, and not on its length. The second set of values has scattering in proportion to the density of states, which in doped crystals missed measurements by more, nearly always falling short, and sometimes had the wrong sign. Among undoped semimetals it had the measured sign in CoSi, NbP, NbAs, TaAs and ScAs, but on r²SCAN's bands not in Fe₂VAl.", "Doping only moves the Fermi level in the static crystal's bands, which is crude at 10²¹ per cm³. Phonon drag and polarons are left out, and whether the crystal can be so doped or so heated isn't calculated.", "The remaining notes are on the crystal's structure and ground state.", "A real form can lie above another if it is made at high pressure or temperature. DFT can also misrank two forms, as r²SCAN puts rutile above anatase, and hcp Co above bcc."], "caution": "Some of these results are doubtful; see the notes after them.", "structure": {"origin_choice": 2, "cell": {"a": 4.395, "c": 6.895}, "sites": [["Mg", "2c", 0.25, 0.25, 0.3042], ["Ag", "2a", 0.75, 0.25, 0], ["Sb", "2c", 0.25, 0.25, 0.7214]], "relaxed_in": "r²SCAN", "starting_structure": "a calculated one from the Materials Project"}, "values": {"net_doping_per_cm3": [1e+18, 1e+19, 1e+20, 1e+21], "seebeck_coefficient_microvolt_per_K": {"300 K": [7, 7, 8, 9], "600 K": [13, 13, 14, 21], "900 K": [15, 15, 18, 32]}, "seebeck_coefficient_with_scattering_by_density_of_states_microvolt_per_K": {"300 K": [5, 5, 5, -6], "600 K": [5, 5, 5, -10], "900 K": [-1, -1, -1, -11]}, "seebeck_coefficient_by_axis_microvolt_per_K": {"a": {"300 K": [11, 11, 12, 11], "600 K": [20, 20, 21, 24], "900 K": [25, 26, 28, 36]}, "c": {"300 K": [-2, -2, -2, -1], "600 K": [-6, -6, -5, 9], "900 K": [-11, -11, -8, 19]}}, "conductivity_over_relaxation_time_1e18_per_ohm_m_s": {"300 K": [85, 85, 87, 110], "600 K": [86, 86, 88, 110], "900 K": [89, 89, 90, 110]}, "conductivity_over_relaxation_time_by_axis_1e18_per_ohm_m_s": {"a": {"300 K": [91, 92, 95, 130], "600 K": [93, 93, 96, 130], "900 K": [96, 96, 98, 130]}, "c": {"300 K": [71, 71, 71, 69], "600 K": [72, 72, 72, 71], "900 K": [74, 74, 74, 75]}}, "undoped_seebeck_coefficient_microvolt_per_K": {"300 K": 7, "600 K": 13, "900 K": 15}, "undoped_seebeck_coefficient_with_scattering_by_density_of_states_microvolt_per_K": {"300 K": 5, "600 K": 5, "900 K": -1}, "undoped_seebeck_coefficient_by_axis_microvolt_per_K": {"a": {"300 K": 11, "600 K": 20, "900 K": 25}, "c": {"300 K": -2, "600 K": -6, "900 K": -11}}, "undoped_conductivity_over_relaxation_time_1e18_per_ohm_m_s": {"300 K": 85, "600 K": 86, "900 K": 89}, "undoped_conductivity_over_relaxation_time_by_axis_1e18_per_ohm_m_s": {"a": {"300 K": 91, "600 K": 93, "900 K": 96}, "c": {"300 K": 71, "600 K": 72, "900 K": 74}}, "undoped_carriers_of_each_sign_per_cm3": {"300 K": 4.5e+20, "600 K": 4.7e+20, "900 K": 5.1e+20}, "fermi_level_below_the_valence_band_top_eV": {"300 K": [0.26, 0.26, 0.28, 0.46], "600 K": [0.26, 0.26, 0.28, 0.45], "900 K": [0.25, 0.25, 0.27, 0.44]}, "conductivity_mass_in_electron_masses": {"300 K": [0.26, 0.26, 0.27, 0.34], "600 K": [0.27, 0.27, 0.28, 0.35], "900 K": [0.29, 0.29, 0.29, 0.36]}, "seebeck_mass_in_electron_masses": {"300 K": [0.65, 0.65, 0.65, 0.61], "600 K": [0.66, 0.66, 0.66, 0.7], "900 K": [0.68, 0.68, 0.69, 0.77]}, "highest_power_factor_over_relaxation_time_1e10_W_per_m_K2_s": {"300 K": 0.85, "600 K": 4.6, "900 K": 11}, "doping_at_that_power_factor_per_cm3": {"300 K": 9e+20, "600 K": 1e+21, "900 K": 1e+21}, "seebeck_coefficient_at_that_power_factor_microvolt_per_K": {"300 K": 9, "600 K": 21, "900 K": 32}, "overlap_of_these_bands_eV": 0.66}, "ground_state": {"method": "r²SCAN", "program": "dft", "energy_above_hull_meV_per_atom": 46, "magnetic_order": "none"}, "notes_on_the_results": {"notes": ["The undoped crystal's own electrons and holes change the coefficient by 10 μV/K or more up to 10²¹ per cm³ at 300 K, up to 10²¹ at 600 K and up to 10²¹ at 900 K, and the second set's often at heavier doping and lower temperature too. Those values hang on the overlap, and on giving electrons and holes the same relaxation time. r²SCAN can close a real gap. HSE06 gives these bands no gap.", "The bands have an overlap of 0.66 eV, against an overlap of 0.68 eV without spin–orbit coupling. A narrow gap or an overlap can change much with the method, and these results with it.", "Within 0.3 eV of their top, the valence bands have maxima at a point near k = (0.12, 0, 0) (4 valleys) and at a point near k = (0, 0, 0.12) (2 valleys, 0.05 eV lower). Here k is in the reciprocal axes of the conventional cell. Valleys with a barrier of under 15 meV between them count as one.", "If the real crystal has a gap, even HSE06 may leave it too narrow or closed, since the structure was relaxed without one, which can move the bonds that set it.", "The undoped values hang on the overlap, and the coefficient above all on the assumption that electrons and holes have the same relaxation time. At 900 K the two sets disagree even in its sign, so the bands alone don't settle it.", "The highest power factor is sought among the dopings of 10¹⁷ to 10²¹ per cm³ that give the coefficient the carriers' own sign, and leave the Fermi level within 0.5 eV of the overlap. At 600 and 900 K it is still rising at one of those limits. At 300, 600 and 900 K its coefficient is under 100 μV/K in size, so the carriers' own conduction of heat would leave a poor thermoelectric.", "The remaining notes are on the crystal's structure and ground state.", "Another structure of this formula, one from the Materials Project in space group F-43m, lies 26 meV per atom below the crystal.", "Another structure of this formula, a measured one (COD 1543081) in space group I-4c2, lies 23 meV per atom below the crystal."]}, "run_times": {"this_property": ["r²SCAN+SOC single point with band energies, 4 runs (6 atoms, 384 k-points): from 12 s (bands at 40 k-points) to 29 s (bands at 253 k-points) on 16 vCPUs (AMD EPYC), summing to 90 s.", "BoltzTraP2, band interpolation and Boltzmann transport (6 atoms, 8 bands, 721 irreducible k-points): 24 s on 4 vCPUs (AMD EPYC).", "BoltzTraP2, band interpolation and search for valleys (6 atoms, 8 bands, 721 irreducible k-points): 21 s on 4 vCPUs (AMD EPYC).", "Together these used 27 vCPU-minutes."]}}